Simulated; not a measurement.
{"formula": "Fr3RbF4", "space_group": "Cmmm", "property": "spin–orbit splittings at the band edges", "method": {"name": "r²SCAN with spin–orbit coupling", "program": "dft", "known_error": "In our tests on 11 semiconductors with no atom heavier than tellurium, r²SCAN's split-off energies were typically 5% under the measured ones (in Carrier and Wei, arXiv:cond-mat/0403409), while its gaps are usually too narrow, and its spin splittings have had only one test against measurement (Sakano et al., arXiv:1205.3005)."}, "notes": ["The bands, and so the gap, were made self-consistent with spin–orbit coupling, with no atom moved.", "The crystal has an inversion, which with time reversal keeps every level twofold, so no band's spins are split.", "Coordinates of k are in the reciprocal axes of the conventional cell.", "The remaining notes are on the crystal's structure and ground state.", "Nearly all the compounds of Fr from which the hull is built are copies of like elements' compounds, so a missing competing phase is likelier than usual.", "The gap of a halide in r²SCAN is typically 25 to 35% too narrow, by our tests.", "With spin–orbit coupling a gap in r²SCAN is usually too narrow, so it needn't be nearer the real one than the gap without."], "structure": {"cell": {"a": 8.552, "b": 12.079, "c": 4.274}, "sites": [["Fr", "2a", 0, 0, 0], ["Fr", "4f", 0.25, 0.25, 0.5], ["Rb", "2b", 0.5, 0, 0], ["F", "4h", 0.2644, 0, 0.5], ["F", "4i", 0, 0.2588, 0]], "relaxed_in": "r²SCAN", "starting_structure": "a guess, made by putting other elements into another crystal's structure, with its cell estimated from like compounds, by learned potentials and a fit to DFT's volumes"}, "values": {"r²SCAN_gap_without_the_coupling_eV": 5.23, "r²SCAN_gap_with_the_coupling_eV": 4.99, "valence_top_at": "zone-boundary point k = (0, 1, 0.5)", "conduction_bottom_at": "Γ", "valence_spin_splitting_meV": 0, "valence_spin_splitting_coefficient_α_eV_Å": 0, "conduction_spin_splitting_meV": 0, "conduction_spin_splitting_coefficient_α_eV_Å": 0}, "ground_state": {"method": "r²SCAN", "program": "dft", "energy_above_hull_meV_per_atom": 14, "magnetic_order": "none"}, "notes_on_the_results": {"notes": ["Without the coupling, the valence edge at the zone-boundary point k = (0, 1, 0.5) has three levels within 144 meV. With it, the second pair of levels there lies 63 meV lower than the first, and the third 522 meV lower. The closest fit to one threefold level has a split-off energy of 474 meV. That doesn't count as a value, since without the coupling another level lies only 273 meV beyond them, and may be among those pairs.", "Without the coupling, the conduction edge isn't a threefold level that lies clear of the other bands, so it gets no split-off energy."]}, "run_times": {"this_property": ["r²SCAN+SOC single point with band energies (8 atoms, 54 k-points, with a search for the band edges over many further k-points): 65 s on 16 vCPUs (AMD EPYC)."]}}